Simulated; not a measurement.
{"formula": "La2Si2O7", "space_group": "P1", "property": "point defect", "of": {"defect": "Mg on La's site", "site": ["La", "1a", 0.0624, 0.5271, 0.481]}, "method": {"name": "HSE06 supercell at one k-point, with the atoms held where r²SCAN left them after a search in PBEsol, and corrected for its size", "program": "VASP 6.6.1, with our DFT code for the band gap and the permittivities, and pydefect 0.10.1 for the correction", "known_error": "Only two deep acceptors' levels were checked, which were 0.06 and 0.13 eV deeper than measured; it binds localised holes less deeply than our study in r²SCAN, by up to 2 eV in the widest gaps."}, "notes": ["This Mg has no valence electron left to give once the defect's charge is −1, so at +1 the further holes are on the host's atoms. Only the nearest neighbours are listed, so longer bonds may be left out.", "The remaining notes are on the crystal's structure and ground state.", "The gap in r²SCAN is typically 20 to 30% too narrow, by our tests."], "caution": "Some of these results are doubtful; see the notes after them.", "structure": {"cell": {"a": 6.768, "b": 6.952, "c": 6.988, "alpha": 63.68, "beta": 88.03, "gamma": 88.82}, "sites": [["La", "1a", 0, 0, 0], ["La", "1a", 0.0624, 0.5271, 0.481], ["La", "1a", 0.3081, 0.003, 0.4921], ["La", "1a", 0.5745, 0.4412, 0.8538], ["Si", "1a", 0.1111, 0.4818, 0.9661], ["Si", "1a", 0.4614, 0.8725, 0.0539], ["Si", "1a", 0.5766, 0.4371, 0.3561], ["Si", "1a", 0.8082, 0.0183, 0.497], ["O", "1a", 0.0267, 0.6077, 0.0987], ["O", "1a", 0.2397, 0.6227, 0.7421], ["O", "1a", 0.2565, 0.2794, 0.0967], ["O", "1a", 0.3138, 0.9631, 0.857], ["O", "1a", 0.3205, 0.8202, 0.2652], ["O", "1a", 0.3667, 0.3552, 0.4779], ["O", "1a", 0.5556, 0.6257, 0.107], ["O", "1a", 0.6385, 0.0407, 0.01], ["O", "1a", 0.6437, 0.8488, 0.6441], ["O", "1a", 0.6755, 0.2317, 0.3233], ["O", "1a", 0.7085, 0.5079, 0.4982], ["O", "1a", 0.9316, 0.3906, 0.874], ["O", "1a", 0.9541, 0.9165, 0.3747], ["O", "1a", 0.9636, 0.1155, 0.6073]], "relaxed_in": "r²SCAN", "starting_structure": "a guess, made by putting other elements into another crystal's structure, and relaxing or resizing it with learned potentials"}, "values": {"host_band_gap_eV": 6.16, "stable_charges": null, "transition_levels": [{"charges": "+1/-1", "above_valence_band_eV": null, "below_conduction_band_eV": null}]}, "ground_state": {"method": "r²SCAN", "program": "our DFT code", "energy_above_hull_meV_per_atom": 18, "magnetic_order": "none"}, "notes_on_the_results": {"notes": ["Charges from +1 to −1 were calculated, in a supercell of 66 atoms whose images lie 9.6 Å apart. There, at one mean-value k-point, away from Γ, VASP relaxed eleven defect structures with PBEsol, and then, with r²SCAN, the best at each charge that the defect held. A relaxation stops, often at its first step in the second functional, once it is predicted to gain under 4 meV more in the first or 8 meV in the second, and that gain is counted. One that runs out of steps may have up to 50 meV left. The size correction (after Kumagai and Oba) uses a static permittivity of 11.5 to 14.9 by axis. Of three sites it is on the one that is lowest at a charge of −1, by 0.33 and 0.50 eV in PBEsol. Its other charges were started only there, and on another site its levels may differ. Of the four sites that La has, only three were calculated.", "VASP then ran HSE06 on three of the defect's structures and on the perfect cell, with the atoms held. Those are the states that were stable in r²SCAN or might become so, and the hybrid hasn't tested any other charge. The valence-band top is the perfect cell's highest level, moved by r²SCAN's step from its k-point to the true top, and the gap of 6.2 eV is HSE06's by our DFT code.", "As the Fermi level rises through the gap, the defect's charge seems to go from +1 to −1. (+1/−1) isn't settled: at a charge of 0, the study in r²SCAN, with self-interaction taken out, traps its hole, and the hybrid binds it less than that study does, and by under 0.6 eV if at all, on a structure from that study. Whatever that state's energy, the charges +1 and −1 cross 0.66 eV above the valence-band top and 5.50 eV below the conduction-band bottom, so the acceptor level is at least that deep. The charge of +1 may not be stable at all, since the state at a charge of 0 may lie lower.", "Counting from the valence-band top, the study from r²SCAN's energies, in the same gap, has (0/−1) at 1.17 eV. That study's energy at a charge of 0 isn't plain r²SCAN's, whose self-interaction tends to spread a carrier. The trapped hole's energy is taken from its orbital, as calculated in the same structure without that carrier.", "At a charge of −1, it has 6 O at 2.04 to 2.52 Å, where La had 8 O at 2.36 to 2.69 Å (of which 2 O are now 3.30 to 3.38 Å away), and lies 0.4 Å off the site. At a charge of +1, it has 4 O at 1.93 to 2.13 Å, where La had 8 O at 2.36 to 2.69 Å (of which 4 O are now 2.69 to 3.34 Å away), and lies 0.8 Å off the site, and one O atom has moved 1.0 Å off its site, and two O have formed a bond of 1.51 Å.", "At a charge of +1, HSE06 leaves a force of 0.8 eV/Å, net of any in the perfect cell, on an atom, so that state might gain up to some tenths of an eV by relaxing. With self-interaction taken out, the study in r²SCAN traps a hole 1.17 eV from the valence-band top, at a charge of 0. Methods can differ by half an eV or more on such a carrier, even on one structure.", "Much of the conduction-band bottom lies on La, whose 4f levels r²SCAN misplaces, so the defect's levels are less sure than usual.", "These further numbers aren't settled. A state at a charge of 0 isn't counted, since a carrier is bound less than in r²SCAN with its self-interaction taken out. If it is counted, then by HSE06's own states, at +1, 0 and −1, the metastable (0/−1) lies 0.47 eV above the valence-band top.", "No starting structure put a second hole into the first one's distortion, so a state with two may lie lower than any here, which would deepen its level or add one.", "HSE06 often makes so wide a gap too narrow, by a few tenths of an eV or, in the widest, by over 2 eV, so levels may lie further from one edge or both than is given, and one just inside the true gap may be missed.", "The remaining notes are on the crystal's structure and ground state.", "The crystal lies 18 meV per atom above another structure of this formula, in space group P4_1."]}, "run_times": {"this_property": ["Our DFT code, r²SCAN single point (22 atoms, 36 k-points): 34 s on 4 vCPUs (Intel Xeon).", "Our DFT code, HSE06 single point with band energies (22 atoms, 3×3×3 k-mesh, bands at 2 k-points): 97 s on 16 vCPUs (AMD EPYC).", "Our DFT code, r²SCAN single point with band energies (22 atoms, 72 k-points, bands at 4 k-points): 18 s on 16 vCPUs (Intel Xeon).", "Our DFT code, r²SCAN DFPT Γ-point phonons, permittivity and Born charges with their ground state (22 atoms, 36 k-points, further k-points of its own for the field's response): 75 s on 16 vCPUs (AMD EPYC).", "pydefect, finite-size charge corrections, 20 runs: 2 to 3 s each on 4 vCPUs, summing to 47 s.", "Its runs, timed or not, include those on the perfect crystal, and the semilocal search for the defect's structures."]}}